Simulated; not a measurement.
{"formula": "ScPdAgAl", "space_group": "F-43m", "property": "orbital make-up of the electronic states", "method": {"name": "r²SCAN, with Löwdin's projections of the states", "program": "our DFT code", "known_error": "In our tests on 61 crystals, our DFT code and VASP agreed within 0.05 eV on a centre and 1 point on a share nine times in ten, but another choice of orbitals often changes a share by 10 to 60% of itself, and typically moves a centre by 0.1 eV, or by 0.3 for an early metal's d and 0.7 for a metal's p."}, "notes": ["Our DFT code projects the states on free atoms' orbitals, made orthogonal by Löwdin's method, and our own script averages over energy, so counts and shares are approximate.", "A shell's centre is the mean energy of the middle 80% of its filled states, over all its element's atoms, and its marks are the means around their 10% and 90% points. Its count includes its share of the bonds, so a formally empty shell has one too.", "Energies are from the Fermi level, and states are counted down to −12 eV, or −17 for Sc 3d and Al 3p. A shell may have gaps between its marks, so its centre is a mean and needn't be a level. Weight in a distant band can pull a mark far out, and the centre too.", "Densities of states are of both spins, and are converged to about 5%, except beside narrow peaks and in dips. Those at the Fermi level are averaged over about 0.1 eV, so beside a steep edge they take in its tail.", "The rest of the states lies in shells that aren't named, such as most elements' outer s, or in no orbital, as between the atoms. Most metals' empty p shells aren't projected on, so their neighbours' counts and shares take in part of that weight.", "The d shell of Sc is wide enough to take in part of the neighbours' states, so its weight in the filled states and at the Fermi level can be too high."], "values": {"filled_shells": {"Sc 3d": {"electrons_per_atom": 1.8, "centre_eV": -2.41, "lower_mark_eV": -6.0, "upper_mark_eV": -0.2}, "Pd 4d": {"electrons_per_atom": 9.3, "centre_eV": -3.5, "lower_mark_eV": -4.8, "upper_mark_eV": -2.3}, "Ag 4d": {"electrons_per_atom": 9.7, "centre_eV": -5.75, "lower_mark_eV": -6.3, "upper_mark_eV": -4.4}, "Al 3p": {"electrons_per_atom": 2.7, "centre_eV": -2.89, "lower_mark_eV": -6.0, "upper_mark_eV": -0.5}}, "states_at_the_fermi_level_per_eV_per_atom": 0.5, "mean_states_per_eV_per_atom_in_ranges_from_the_fermi_level": {"−1.5 to 0 eV": 0.48, "−0.3 to 0 eV": 0.47, "0 to 0.3 eV": 0.53, "0 to 1.5 eV": 0.37}, "shares_at_the_fermi_level_percent": {"Sc 3d": 44, "Al 3p": 26, "Pd 4d": 12, "Ag 4d": 5, "the rest": 13}, "states_at_the_fermi_level_per_eV_per_atom_of_its_element": {"Sc 3d": 0.88, "Pd 4d": 0.25, "Ag 4d": 0.092, "Al 3p": 0.51}}, "structure": {"cell": {"a": 6.45}, "sites": [["Sc", "4a", 0, 0, 0], ["Pd", "4c", 0.25, 0.25, 0.25], ["Ag", "4d", 0.75, 0.75, 0.75], ["Al", "4b", 0.5, 0.5, 0.5]], "relaxed_in": "r²SCAN", "starting_structure": "a calculated one from the Open Quantum Materials Database"}, "ground_state": {"method": "r²SCAN", "program": "our DFT code", "energy_above_hull_meV_per_atom": 49, "magnetic_order": "none"}, "notes_on_the_results": {"notes": ["Within 1.5 eV of the Fermi level the density of states, per eV and atom and averaged over about 0.1 eV, is highest (0.54) at +0.25 eV. It stays above half of that from −1.93 to +0.72 eV, which reaches beyond those 1.5 eV. Within 1.5 eV of the Fermi level it is lowest (0.22) at +0.90 eV."]}, "run_times": {"this_property": ["Our DFT code, r²SCAN single point with density of states (4 atoms, 10×10×10 k-mesh, 18×18×18 k-mesh for the density of states): 19 s on 4 vCPUs (AMD EPYC)."]}}